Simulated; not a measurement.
{"formula": "Na(H2S)(SeH)", "space_group": "C2/m", "property": "orbital make-up of the electronic states", "method": {"name": "r²SCAN+rVV10, with Löwdin's projections of the states", "program": "our DFT code", "known_error": "In our tests on 61 crystals, our DFT code and VASP agreed within 0.05 eV on a centre and 1 point on a share nine times in ten, but another choice of orbitals often changes a share by 10 to 60% of itself, and typically moves a centre by 0.1 eV, or by 0.3 for an early metal's d and 0.7 for a metal's p."}, "notes": ["Our DFT code projects the states on free atoms' orbitals, made orthogonal by Löwdin's method, and our own script averages over energy, so counts and shares are approximate.", "A shell's centre is the mean energy of the middle 80% of its filled states, over all its element's atoms, and its marks are the means around their 10% and 90% points. Its count includes its share of the bonds, so a formally empty shell has one too.", "Energies are from the valence-band top, and states are counted down to −12 eV, or −17 for Se 4p and S 3p. A shell may have gaps between its marks, so its centre is a mean and needn't be a level. Weight in a distant band can pull a mark far out, and the centre too.", "The shares of the highest filled and the lowest empty state are means over any states that are degenerate with them. Those within 0.3 eV can differ, since a flatter band nearby can outweigh that state.", "These states are calculated without spin–orbit coupling, which would split Se 4p.", "The remaining notes are on the crystal's structure and ground state.", "The gap in r²SCAN+rVV10 is typically 20 to 30% too narrow, by our tests."], "caution": "Some of these results are doubtful; see the notes after them.", "values": {"filled_shells": {"H 1s": {"electrons_per_atom": 0.7, "centre_eV": -5.49, "lower_mark_eV": -11.3, "upper_mark_eV": -3.5}, "Se 4p": {"electrons_per_atom": 4.8, "centre_eV": -1.04, "lower_mark_eV": -3.8, "upper_mark_eV": -0.1}, "S 3p": {"electrons_per_atom": 4.6, "centre_eV": -3.26, "lower_mark_eV": -5.9, "upper_mark_eV": -1.1}}, "shares_within_0.3_eV_of_the_valence_band_top_percent": {"Se 4p": 89, "S 3p": 9, "H 1s": 1, "the rest": 2}, "shares_within_0.3_eV_of_the_conduction_band_bottom_percent": {"H 1s": 18, "Se 4p": 8, "S 3p": 1, "the rest": 73}, "shares_of_the_highest_filled_state_percent": {"Se 4p": 89, "S 3p": 10, "the rest": 1}, "shares_of_the_lowest_empty_state_percent": {"H 1s": 16, "Se 4p": 6, "the rest": 78}}, "structure": {"cell": {"a": 10.873, "b": 11.009, "c": 4.944, "beta": 111.56}, "sites": [["Na", "4g", 0, 0.1658, 0], ["H", "4i", 0.245, 0, 0.9173], ["H", "8j", 0.1009, 0.3677, 0.5986], ["Se", "4i", 0.2209, 0, 0.1908], ["S", "4h", 0, 0.2832, 0.5]], "relaxed_in": "r²SCAN+rVV10", "starting_structure": "a calculated one, made by putting other elements into a structure from the Materials Project or the Crystallography Open Database and relaxing it with the learned potential PET-OMat"}, "ground_state": {"method": "r²SCAN+rVV10", "program": "our DFT code", "energy_above_hull_meV_per_atom": 54, "magnetic_order": "none"}, "notes_on_the_results": {"notes": ["The rest of the states lies in shells that aren't named, such as most elements' outer s, or in no orbital, as between the atoms. At the conduction-band bottom it is so large that the named shells are a poor description. Most metals' empty p shells aren't projected on, so their neighbours' counts and shares take in part of that weight."]}, "run_times": {"this_property": ["Our DFT code, r²SCAN+rVV10 single point with density of states (12 atoms, 96 k-points, 768-point k-mesh for the density of states): 38 s on 16 vCPUs (Intel Xeon)."]}}